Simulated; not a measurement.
{"formula": "AgCuHgSnTe4", "space_group": "I-4", "property": "surface energy and work function", "of": {"face": "(0 0 1)", "terminations": ["2 Te, with AgCu at 1.41 Å beneath it as cut", "HgSn, with 2 Te at 1.70 Å beneath it as cut"]}, "method": {"name": "r²SCAN+rVV10 on a slab", "program": "dft", "known_error": "In our r²SCAN tests, work functions were 0.2 eV too low on average and up to 0.7 (37 faces of 16 crystals), and five elements' mean surface energies within 21% of measurement; compounds' are untested."}, "notes": ["The surface stress is rough: in our test on one face of a metal, it went from 0.8 to 1.9 N/m with the mesh and the thickness.", "The cut breaks 4.9 Hg–Te (2.84 Å) and 4.9 Sn–Te (2.80 Å) bonds per nm², for the two new faces together.", "The slab's two sides differ, so its energy and stress are their means, and any pair of numbers is in the order of the terminations.", "The slab is bare and stoichiometric. A learned potential (PET-OMat) chose its cut and starting positions, from which r²SCAN+rVV10 relaxed it, with its middle held. A reconstruction may have been missed, and no other thickness was tried.", "The values leave out spin–orbit coupling.", "The remaining notes are on the crystal's structure and ground state.", "r²SCAN+rVV10 puts Cu's and Ag's filled d levels too high, so such a compound's gap is typically 0.6 to 1.1 eV too narrow, and can close."], "caution": "Some of these results are doubtful; see the notes after them.", "values": {"mean_surface_energy_J_per_m2": 0.58, "work_function_eV": [5.26, 4.28], "mean_tensile_surface_stress_averaged_over_directions_N_per_m": 0.7, "outer_atoms_move_out_from_slab_middle_A": [{"Te": -0.09}, {"Hg": {"least": -1.06, "greatest": -0.35}, "Sn": {"least": -0.81, "greatest": 0.47}}]}, "structure": {"cell": {"a": 6.367, "c": 12.411}, "sites": [["Ag", "2a", 0, 0, 0], ["Cu", "2b", 0, 0, 0.5], ["Hg", "2c", 0, 0.5, 0.25], ["Sn", "2d", 0, 0.5, 0.75], ["Te", "8g", 0.2331, 0.2397, 0.6133]], "relaxed_in": "r²SCAN+rVV10", "starting_structure": "a calculated one from the Open Quantum Materials Database", "slab": {"atoms": 48, "thickness_A": 18.6, "surface_cell": {"a": 9.0, "b": 9.0, "gamma": 90.0}}}, "ground_state": {"method": "r²SCAN+rVV10", "program": "dft", "energy_above_hull_meV_per_atom": 10, "magnetic_order": "none"}, "notes_on_the_results": {"notes": ["Relaxing forms new Hg–Sn bonds of 2.77 Å, and doubles the face's cell.", "It moves Hg atoms by up to 1.7 Å, so the values are of a face that has rearranged, and may no longer end as it was cut.", "Another cut of this face gives 0.49 J/m², as the mean of its two sides.", "Another cut of this face gives 0.55 J/m², as the mean of its two sides."]}, "run_times": {"this_property": ["The learned potential PET-OMat, first guess at the structure, which DFT may not use (8 atoms): 8 s on 4 vCPUs (AMD EPYC).", "The learned potential PET-OMat, screening and relaxations of candidate slabs, 3 runs (at most 112 atoms): from 68 s (1 face) to 3.8 min (14 faces) on 16 vCPUs, summing to 6.3 min.", "r²SCAN+rVV10 relaxation in a fixed cell, 7 runs (cell with vacuum): from 79 s (24 atoms, 20 k-points, 5 steps) to 8.9 min (48 atoms, 20 k-points, 12 steps) on 16 vCPUs (AMD EPYC), summing to 31 min.", "r²SCAN+rVV10 single point, 12 runs: from 52 s (8 atoms, 864 k-points) to 4.1 min (48 atoms, 40 k-points, cell with vacuum) on 16 vCPUs (AMD EPYC), summing to 30 min.", "r²SCAN+rVV10 single point with band energies, 4 runs (cell with vacuum): from 2.7 min (24 atoms, 72 k-points, bands at 20 k-points) to 5.4 min (48 atoms, 45 k-points, bands at 17 k-points) on 16 vCPUs (AMD EPYC), summing to 18 min.", "Together these used 23 vCPU-hours.", "These runs were for 7 cuts of its faces together."]}}